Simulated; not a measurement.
{"formula": "Hf4CoP", "space_group": "P4/mcc", "property": "plasma frequency and Fermi velocity", "method": {"name": "r²SCAN", "program": "The DFT code and BoltzTraP2 26.3.1", "known_error": "In our tests on 28 metals, its plasma frequencies missed the measured ones by 13% in the median and were mostly too high, most of all in the magnets Fe and FeSn, at 1.7 and 2.6 times the measured."}, "notes": ["BoltzTraP2 interpolated the bands from 1584 irreducible k-points. The sums over the Fermi surface are at 300 K, without spin–orbit coupling. The plasma frequency is Drude's, unscreened. All electrons are taken to have one mean free path λ, which isn't calculated. Correlations that make electrons heavier are left out.", "The remaining notes are on the crystal's structure and ground state.", "r²SCAN puts the magnetic metals Cr, Fe and Co too low in energy beside many of their compounds, so one that has been made can seem unstable, most of all where that element is among its competing phases."], "values": {"plasma_frequency_eV": 2.81, "rms_fermi_velocity_1e5_m_per_s": 2.47, "resistivity_times_mean_free_path_1e-16_ohm_m2": 18.8, "lowest_plasma_frequency_eV": 2.23, "highest_plasma_frequency_eV": 3.69, "resistivity_times_mean_free_path_along_best_axis_1e-16_ohm_m2": 13.0, "resistivity_times_mean_free_path_along_worst_axis_1e-16_ohm_m2": 24.2}, "structure": {"cell": {"a": 6.318, "c": 5.356}, "sites": [["Hf", "8m", 0.1577, 0.3296, 0], ["Co", "2a", 0, 0, 0.25], ["P", "2c", 0.5, 0.5, 0.25]], "relaxed_in": "r²SCAN", "starting_structure": "a calculated one from the Materials Project"}, "ground_state": {"method": "r²SCAN", "program": "dft", "energy_above_hull_meV_per_atom": 101, "magnetic_order": "none"}, "notes_on_the_results": {"notes": ["The plasma frequency is 2.23 eV in the ab plane and 3.69 along c, with a root mean square of 2.81. On their own k-mesh, these sums have 0.88 states per eV and atom at the Fermi level.", "The resistivity times λ is 24.2 × 10⁻¹⁶ Ω m² in the ab plane and 13.0 along c, with a harmonic mean of 18.8."]}, "run_times": {"this_property": ["r²SCAN single point with band energies (12 atoms, 200 k-points, bands at 48 k-points): 32 s on 4 vCPUs (AMD EPYC).", "r²SCAN single point with band energies, 9 runs (12 atoms, 200 k-points): from 13 s (bands at 105 k-points) to 42 s (bands at 792 k-points) on 16 vCPUs (AMD EPYC), summing to 4.0 min.", "BoltzTraP2, band interpolation and Boltzmann transport, 5 runs (12 atoms): from 3 s (7 bands, 48 irreducible k-points) to 21 s (8 bands, 1,584 irreducible k-points) on 4 vCPUs (Intel Xeon), summing to 39 s.", "Together these used 70 vCPU-minutes."]}}